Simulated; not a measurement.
{"formula": "YCr0.5Mn0.5O3", "space_group": "Pnma", "property": "random alloy", "of": {"alloy": "YCr1-xMnxO3", "x": 0.5}, "method": {"name": "r²SCAN+U (U = 1 eV on Cr and 1.7 eV on Mn) on a special quasirandom cell of 80 atoms, at 0 K and without the entropy of mixing; the gap is HSE06's without spin–orbit coupling, from that cell's highest filled level to its lowest empty one", "program": "The DFT code, and icet 4.0 for the arrangement", "known_error": "In our tests on 44 magnetic insulators of 3d metals, HSE06 missed the measured gap, mostly an edge of absorption, by 0.7 eV on average, and was usually too wide."}, "notes": ["The gap is that of one small arrangement, whose outermost levels may lie on a few atoms, so it can differ in a larger cell.", "HSE06 can hold up the moments of an open d shell, and open a false gap in a compound that is really a metal, or make a real gap far too wide.", "r²SCAN+U can choose the wrong magnetic order for an end member, or give one to a crystal that really has none.", "The distances are means over each shared site's 6 nearest atoms.", "The formation energy is relative to hcp Y (ferromagnetic in r²SCAN, unlike the real metal; the moments lower that metal by about 40 meV per Y atom), Cr's fitted energy, Mn's fitted energy and O₂'s fitted energy."], "values": {"band_gap_eV": 1.88, "mixing_energy_meV_per_atom": 15.2, "interaction_parameter_eV_per_shared_site": 0.303, "formation_energy_eV_per_atom": -3.118, "net_spin_moment_μB_per_atom": 0.7, "mean_sizes_of_spin_moments_in_atomic_spheres_μB": {"Cr": 2.41, "Mn": 3.35}, "density_g_per_cm3": 5.67, "volume_Å3_per_atom": 11.15, "volume_above_vegards_law_percent": -0.2, "mean_nearest_neighbour_distances_Å": {"Cr–O": 2.0, "Mn–O": 2.02}}, "structure": {"cell": {"a": 5.648, "b": 7.507, "c": 5.26}, "sites": [["Y", "4c", 0.074, 0.25, 0.4814], [{"Cr": 0.5, "Mn": 0.5}, "4a", 0, 0, 0], ["O", "4c", 0.4624, 0.25, 0.6106], ["O", "8d", 0.1882, 0.5552, 0.6968]], "relaxed_in": "r²SCAN+U", "starting_structure": "one between the relaxed YCrO3 and YMnO3, both begun in the structure of YCrO3, which is a calculated one from the Materials Project"}, "ground_state": {"method": "r²SCAN+U", "program": "dft", "energy_above_hull_meV_per_atom": 18}, "notes_on_the_results": {"notes": ["The cell's spins were started in the ferromagnetic order that was found for YMnO3, with its ions' orbitals filled as in the end members. Another cell, which was started in YCrO3's order, gave a mixing energy of 17.5 meV per atom, at x = 0.5. No other start was tried, so a lower state may exist, and a real alloy's spins may be disordered. The mixing energy is taken from each end member's own lowest state, which for YCrO3 is antiferromagnetic.", "The structure is the supercell's average, in YCrO3's symmetry, and the atoms lie up to 0.10 Å from its sites. A learned potential took the relaxation's first steps, and DFT finished it.", "Another structure of this formula, one from the Materials Project in space group P2_1/c, lies 9 meV per atom below the crystal. That structure has a formation energy of −3.127 eV per atom and 11.2 Å³ per atom, and is listed with 20 atoms in its primitive cell. On its own mesh of k-points, that structure's gap is 1.3 eV in r²SCAN+U (a full calculation may find another magnetic order, and a gap that differs by about 1 eV)."]}, "run_times": {"this_property": ["r²SCAN+U single point, 10 runs (20 atoms): from 11 s (54 k-points, light settings) to 18 s (54 k-points, spin-polarised) on 4 vCPUs (AMD EPYC), summing to 2.6 min.", "r²SCAN+U single point, 15 runs (spin-polarised): from 9 s (40 atoms, 3×3×3 k-mesh, light settings) to 24 s (40 atoms, 24 k-points, light settings) on 16 vCPUs, summing to 4.0 min.", "r²SCAN+U relaxation, 2 runs (20 atoms, 54 k-points, spin-polarised, 5 steps): 11 to 12 s each on 16 vCPUs (AMD EPYC).", "r²SCAN+U single point with band energies, 2 runs (20 atoms, 200 k-points, spin-polarised): 21 s (bands at 51 k-points) and 24 s (bands at 101 k-points) on 16 vCPUs (AMD EPYC).", "The learned potential PET-OMat, first guess at the structure, which DFT may not use (20 atoms): 12 s on 4 vCPUs (Intel Xeon).", "r²SCAN+U single point, 14 runs (20 atoms, spin-polarised): from 10 s (24 k-points, light settings) to 27 s (96 k-points, light settings) on 4 vCPUs, summing to 4.9 min.", "r²SCAN+U single point, 26 runs (spin-polarised): from 10 s (20 atoms, 90 k-points, light settings) to 4.9 min (80 atoms, 48 k-points) on 16 vCPUs (AMD EPYC), summing to 19 min.", "r²SCAN+U search for the lowest filling of the orbitals, 3 runs (20 atoms, 18 k-points, spin-polarised, light settings): 14 s to 2.5 min each on 4 vCPUs (Intel Xeon), summing to 3.0 min.", "r²SCAN+U relaxation, 7 runs (spin-polarised): from 19 s (20 atoms, 90 k-points, 6 steps) to 6.0 min (80 atoms, 3×3×3 k-mesh, 7 steps) on 16 vCPUs (AMD EPYC), summing to 15 min.", "r²SCAN+U single point with band energies, 5 runs (spin-polarised): from 17 s (20 atoms, 192 k-points, bands at 15 k-points) to 13 min (80 atoms, 48 k-points, bands at 120 k-points) on 16 vCPUs (AMD EPYC), summing to 21 min.", "The learned potential PET-OMat, relaxations of the shaken end members, with the choice of their supercell (80 atoms): 29 s on 4 vCPUs (Intel Xeon).", "icet and the learned potential PET-OMat, search for a special quasirandom structure, and its relaxation to start DFT from (80 atoms): 29 s on 4 vCPUs (Intel Xeon).", "HSE06 single point with band energies (80 atoms, 8 k-points, bands at 2 k-points, spin-polarised): 3.4 min on 32 vCPUs (AMD EPYC).", "Together these used 19 vCPU-hours.", "Its runs, timed or not, include those on its pure end members."]}}